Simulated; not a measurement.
{"material": "Fd-3m ScNi₂(110) on P2₁/m MoTe₂(001)", "family": "joints between two conductors", "design": {"substrate": "MoTe2 P2_1/m", "film": "ScNi2", "fit": 1}, "method": "One abrupt interface between two stoichiometric slabs in vacuum, at 0 K, with the film strained to the substrate. Indices are on the axes of each space group's standard setting. Each crystal was relaxed beforehand in r²SCAN+rVV10 in VASP. The learned potential PET-MAD ranked its faces and endings, and with D3 chose the arrangement, and but for magnetic metals and some other magnets set the film's thinning and inner displacements and each slab's far face, which DFT holds as they are. r²SCAN+rVV10 in our DFT code (PAW, 480 eV, dipole correction) relaxed up to 6 Å on each side of the interface, and the same atoms of each slab alone, for up to three pairs of endings. The values are those of the pair with the highest work of separation less the cost of its two cuts, which is the potential's less what the bare slabs gain in DFT.", "check_against_measurements": {"summary": "The works were compared with published values for 30 pairs. The 6 pairs of solid elements, whose values rest on estimated surface energies, were 0.27 J/m² off (root mean square), but the 24 of a metal on a carbide, nitride or boride, mostly measured as liquid drops and then raised by 28% (the median by which the solid metals' calculated surface energies exceed their liquids' measured surface tensions), were 1.3 J/m² too high on average, and their differences hardly beat predicting none (1.15 against 1.26 J/m²). The work functions of 41 faces, nearly all of elements, were 0.31 eV off, and 0.11 eV too low on average. Works between other compounds, and the distance, are unchecked. About a fifth of the library was added after this comparison: most of its magnets, ordered alloys and semimetals, every crystal of over 24 atoms, and those with Pr, Nd or a noble gas.", "properties": {"work of separation": {"bar": "missed, with an error in a change of 1.18 J/m², against a bar of 0.45 and 1.44 for predicting no change", "least_change_taken_as_resolved": "1.45 J/m²"}, "contact potential": {"bar": "missed, with an error in a change of 0.41 eV, against a bar of 0.30 and 0.82 for predicting no change", "least_change_taken_as_resolved": "0.45 eV"}}}, "warnings": ["Nothing tests how far the two crystals would react in time, or whether this interface could be grown. Other faces, endings or oxygen contents can give very different values."], "caution": "Some of these results are doubtful; see the notes after them.", "substrate": {"formula": "MoTe2", "space_group": "P2_1/m", "lattice_lengths_A": [6.331, 3.497, 14.167], "face": "(001)", "cells_in_the_ending": 1, "outer_planes_before_relaxing": "Te, Te at 0.6 Å, Mo₂ at 2.1 Å", "on_the_relaxed_bare_face": "each element's outermost atom lies at a depth of 0.0 Å for Te and 1.9 Å for Mo", "bare_work_function_eV": 4.77}, "film": {"formula": "ScNi2", "space_group": "Fd-3m", "lattice_lengths_A": [6.838, 6.838, 6.838], "face": "(110)", "cells_in_the_ending": 1, "outer_planes_before_relaxing": "Ni₂, Sc₂Ni₂ at 1.2 Å, Ni₂ at 2.4 Å", "on_the_relaxed_bare_face": "each element's outermost atom lies at a depth of 0.0 Å for Ni and 0.9 Å for Sc", "note": "The lattice lengths are the unstrained crystal's, and the bare levels the strained film's.", "bare_work_function_eV": 4.21}, "fit": "4 cells of ScNi₂(110) on 6 of MoTe₂(001), with [001] along [010], in 132.8 Å² and 192 atoms; the film is strained by +2.3% and −1.8% in the plane and −0.3% along its normal", "values": {"work_of_separation_J_per_m2": 1.77, "shortest_distance_across_A": 2.38, "contact_potential_eV": -0.56}, "standard_errors": {"contact_potential_eV": 0.05}, "definitions": {"work_of_separation_J_per_m2": "The energy to part the interface into two relaxed slabs, with the film still strained.", "shortest_distance_across_A": "The shortest distance between an atom of the substrate and one of the film.", "contact_potential_eV": "The film's work function less the substrate's, on the bare faces that join.", "standard_errors": "Rough allowances for tied endings, a field in a slab, charge in r²SCAN's bands or a semimetal's gap on the k-mesh. They aren't statistical, and leave out the method's own error."}, "search": ["the learned potential PET-MAD, with D3's dispersion, relaxed 48 placings of 6 pairs of endings, and has a work of separation of 2.10 J/m² for this one", "MoTe₂ ends, before relaxing and in one cell of its face, in Te, Te at 0.6 Å, Mo₂ at 2.1 Å", "ScNi₂ ends, before relaxing and in one cell of its face, in Ni₂, Sc₂Ni₂ at 1.2 Å, Ni₂ at 2.4 Å"], "other_endings": ["in the same DFT with MoTe₂ ending in another arrangement of the same planes, which ranks 0.00 J/m² behind: contact potential −0.53 eV and work of separation 1.77 J/m², with a bare work function of 4.74 eV for MoTe₂ and Ni–Te nearest across (its joined cell's furthest atom, of Te, moved 0.36 Å)", "in the same DFT with ScNi₂ ending in Ni, Sc₂Ni₂ at 1.2 Å, Ni₂ at 2.4 Å (the cut goes through a plane of Ni₂, and leaves it partly filled, with Ni), which ranks 0.27 J/m² behind: contact potential −0.71 eV and work of separation 1.49 J/m², with a bare work function of 4.06 eV for ScNi₂ and Ni–Te nearest across (its joined cell's furthest atom, of Te, moved 0.43 Å)", "another pair of endings ties with the first, in this ranking or in the potential's alone, so its values could have come first"], "bonding": "shortest distance across 2.38 Å (Ni–Te, the film's atom first); contacts within 1.17 times their covalent radii and 0.7 Å of both atoms' shortest: Ni–Te 15.1 per nm² at 2.38–3.05 Å, Sc–Te 4.5 per nm² at 2.97–3.16 Å", "structure": {"cell_A": [[6.995, 0.0, 0.0], [0.0, 18.992, 0.0], [0.0, 0.0, 38.4]], "symbols": "Te Te Mo Mo Te Te Te Te Mo Mo Te Te Te Te Mo Mo Te Te Te Te Mo Mo Te Te Te Te Mo Mo Te Te Te Te Mo Mo Te Te Te Te Mo Mo Te Te Te Te Mo Mo Te Te Te Te Mo Mo Te Te Te Te Mo Mo Te Te Te Te Mo Mo Te Te Te Te Mo Mo Te Te Sc Sc Ni Ni Ni Ni Sc Sc Ni Ni Ni Ni Sc Sc Ni Ni Ni Ni Sc Sc Ni Ni Ni Ni Sc Sc Ni Ni Ni Ni Sc Sc Ni Ni Ni Ni Sc Sc Ni Ni Ni Ni Sc Sc Ni Ni Ni Ni Sc Sc Ni Ni Ni Ni Sc Sc Ni Ni Ni Ni Sc Sc Ni Ni Ni Ni Sc Sc Ni Ni Ni Ni Sc Sc Ni Ni Ni Ni Sc Sc Ni Ni Ni Ni Sc Sc Ni Ni Ni Ni Sc Sc Ni Ni Ni Ni Sc Sc Ni Ni Ni Ni Sc Sc Ni Ni Ni Ni Sc Sc Ni Ni Ni Ni Sc Sc Ni Ni Ni Ni", "substrate_atoms": 72, "positions_from_the_learned_potential_A": [[0.88, 5.04, 7.59], [2.63, 1.9, 8.16], [2.63, 4.38, 9.54], [0.87, 0.33, 9.74], [0.88, 2.8, 11.09], [2.62, 6.0, 11.69], [2.64, 3.47, 14.62], [0.86, 6.6, 15.06], [0.81, 4.13, 16.52], [2.59, 1.82, 16.73], [2.64, 5.65, 18.03], [0.98, 2.6, 18.76], [0.88, 11.37, 7.59], [2.63, 8.23, 8.16], [2.63, 10.71, 9.54], [0.87, 6.66, 9.74], [0.88, 9.13, 11.09], [2.62, 12.33, 11.69], [2.6, 9.72, 14.51], [0.89, 12.99, 15.06], [0.93, 10.48, 16.5], [2.41, 8.16, 16.7], [2.61, 12.01, 18.02], [0.76, 8.98, 18.81], [0.88, 17.7, 7.59], [2.63, 14.56, 8.16], [2.63, 17.04, 9.54], [0.87, 12.99, 9.74], [0.88, 15.46, 11.09], [2.62, 18.66, 11.69], [2.65, 16.13, 14.58], [0.92, 0.29, 15.15], [1.0, 16.81, 16.61], [2.52, 14.47, 16.68], [2.7, 18.4, 18.04], [0.92, 15.16, 18.79], [4.38, 5.04, 7.59], [6.12, 1.9, 8.16], [6.12, 4.38, 9.54], [4.37, 0.33, 9.74], [4.37, 2.8, 11.09], [6.12, 6.0, 11.69], [6.14, 3.37, 14.54], [4.37, 6.69, 15.2], [4.49, 4.14, 16.49], [6.26, 1.8, 16.74], [6.14, 5.73, 17.97], [4.37, 2.59, 18.65], [4.38, 11.37, 7.59], [6.12, 8.23, 8.16], [6.12, 10.71, 9.54], [4.37, 6.66, 9.74], [4.37, 9.13, 11.09], [6.12, 12.33, 11.69], [6.12, 9.8, 14.56], [4.38, 13.03, 15.13], [4.29, 10.5, 16.42], [6.29, 8.16, 16.68], [6.1, 12.01, 17.92], [4.37, 8.86, 18.48], [4.38, 17.7, 7.59], [6.12, 14.56, 8.16], [6.12, 17.04, 9.54], [4.37, 12.99, 9.74], [4.37, 15.46, 11.09], [6.12, 18.66, 11.69], [6.17, 16.19, 14.68], [4.41, 0.31, 15.2], [4.33, 16.8, 16.56], [6.26, 14.48, 16.73], [6.18, 18.33, 18.21], [4.41, 15.08, 18.63], [5.43, 13.48, 30.81], [3.4, 15.85, 30.81], [0.92, 17.04, 30.58], [0.92, 14.66, 30.59], [6.03, 15.85, 29.81], [2.79, 13.48, 29.81], [1.79, 15.85, 28.41], [0.05, 13.48, 28.41], [4.42, 14.66, 28.51], [4.42, 17.04, 28.51], [2.68, 13.48, 27.31], [6.15, 15.85, 27.31], [5.3, 13.48, 26.1], [3.53, 15.85, 26.1], [0.92, 17.04, 26.1], [0.92, 14.66, 26.1], [6.15, 15.84, 24.96], [2.65, 13.45, 24.88], [1.76, 15.84, 23.74], [0.04, 13.45, 23.67], [4.4, 14.66, 23.75], [4.4, 17.03, 23.76], [2.77, 13.48, 22.43], [6.11, 15.82, 22.6], [5.38, 13.45, 21.15], [3.43, 15.87, 21.33], [0.87, 17.05, 21.51], [0.92, 14.68, 21.39], [6.05, 15.91, 20.29], [2.72, 13.61, 19.98], [5.43, 18.23, 30.81], [3.4, 1.61, 30.81], [0.92, 2.79, 30.58], [0.92, 0.42, 30.59], [6.03, 1.61, 29.81], [2.79, 18.22, 29.81], [1.79, 1.61, 28.41], [0.05, 18.23, 28.41], [4.42, 0.42, 28.51], [4.42, 2.79, 28.51], [2.68, 18.22, 27.31], [6.15, 1.61, 27.31], [5.3, 18.23, 26.1], [3.53, 1.61, 26.1], [0.92, 2.79, 26.1], [0.92, 0.42, 26.1], [6.17, 1.61, 24.89], [2.68, 18.23, 24.98], [1.77, 1.62, 23.71], [6.99, 18.23, 23.69], [4.4, 0.42, 23.73], [4.41, 2.79, 23.72], [2.64, 18.23, 22.65], [6.05, 1.62, 22.44], [5.31, 18.23, 21.17], [3.38, 1.58, 21.24], [0.9, 2.78, 21.33], [0.86, 0.4, 21.47], [6.12, 1.41, 19.97], [2.68, 18.22, 20.4], [5.43, 3.98, 30.81], [3.4, 6.35, 30.81], [0.92, 7.54, 30.58], [0.92, 5.17, 30.59], [6.03, 6.35, 29.81], [2.79, 3.98, 29.81], [1.79, 6.36, 28.41], [0.05, 3.98, 28.41], [4.42, 5.17, 28.51], [4.42, 7.54, 28.51], [2.68, 3.98, 27.31], [6.15, 6.35, 27.31], [5.3, 3.98, 26.1], [3.53, 6.36, 26.1], [0.92, 7.54, 26.1], [0.92, 5.17, 26.1], [6.15, 6.35, 24.95], [2.67, 3.98, 24.92], [1.83, 6.35, 23.67], [0.02, 3.98, 23.68], [4.41, 5.16, 23.7], [4.43, 7.54, 23.74], [2.72, 3.94, 22.5], [6.14, 6.37, 22.58], [5.41, 3.96, 21.16], [3.5, 6.31, 21.14], [0.94, 7.52, 21.47], [0.95, 5.17, 21.46], [6.13, 6.25, 20.3], [2.72, 4.11, 20.13], [5.43, 8.73, 30.81], [3.4, 11.1, 30.81], [0.92, 12.29, 30.58], [0.92, 9.91, 30.59], [6.03, 11.1, 29.81], [2.79, 8.73, 29.81], [1.79, 11.1, 28.41], [0.05, 8.73, 28.41], [4.42, 9.91, 28.51], [4.42, 12.29, 28.51], [2.68, 8.73, 27.31], [6.15, 11.1, 27.31], [5.3, 8.73, 26.1], [3.53, 11.1, 26.1], [0.92, 12.29, 26.1], [0.92, 9.91, 26.1], [6.17, 11.11, 24.93], [2.68, 8.75, 24.94], [1.88, 11.11, 23.6], [0.08, 8.75, 23.73], [4.45, 9.92, 23.72], [4.44, 12.29, 23.68], [2.73, 8.74, 22.56], [6.18, 11.09, 22.54], [5.41, 8.73, 21.28], [3.42, 11.14, 20.92], [0.97, 12.3, 21.38], [0.94, 9.91, 21.36], [6.13, 11.19, 20.22], [2.75, 8.64, 20.26]], "relaxed_positions_A": [[0.88, 5.04, 7.59], [2.63, 1.9, 8.16], [2.63, 4.38, 9.54], [0.87, 0.33, 9.74], [0.88, 2.8, 11.09], [2.62, 6.0, 11.69], [2.61, 3.36, 14.69], [0.87, 6.53, 15.2], [0.88, 4.04, 16.65], [2.56, 1.74, 16.83], [2.61, 5.58, 18.19], [0.98, 2.51, 18.87], [0.88, 11.37, 7.59], [2.63, 8.23, 8.16], [2.63, 10.71, 9.54], [0.87, 6.66, 9.74], [0.88, 9.13, 11.09], [2.62, 12.33, 11.69], [2.58, 9.69, 14.69], [0.87, 12.88, 15.2], [0.86, 10.38, 16.64], [2.41, 8.1, 16.85], [2.59, 11.91, 18.15], [0.72, 8.89, 18.94], [0.88, 17.7, 7.59], [2.63, 14.56, 8.16], [2.63, 17.04, 9.54], [0.87, 12.99, 9.74], [0.88, 15.46, 11.09], [2.62, 18.66, 11.69], [2.64, 16.08, 14.75], [0.89, 0.2, 15.28], [0.9, 16.71, 16.73], [2.48, 14.37, 16.81], [2.68, 18.29, 18.16], [0.91, 15.09, 18.92], [4.38, 5.04, 7.59], [6.12, 1.9, 8.16], [6.12, 4.38, 9.54], [4.37, 0.33, 9.74], [4.37, 2.8, 11.09], [6.12, 6.0, 11.69], [6.13, 3.36, 14.71], [4.33, 6.64, 15.33], [4.35, 4.07, 16.62], [6.24, 1.72, 16.85], [6.12, 5.61, 18.11], [4.33, 2.52, 18.77], [4.38, 11.37, 7.59], [6.12, 8.23, 8.16], [6.12, 10.71, 9.54], [4.37, 6.66, 9.74], [4.37, 9.13, 11.09], [6.12, 12.33, 11.69], [6.12, 9.7, 14.67], [4.37, 12.97, 15.29], [4.36, 10.41, 16.58], [6.27, 8.06, 16.79], [6.09, 11.95, 18.09], [4.38, 8.78, 18.65], [4.38, 17.7, 7.59], [6.12, 14.56, 8.16], [6.12, 17.04, 9.54], [4.37, 12.99, 9.74], [4.37, 15.46, 11.09], [6.12, 18.66, 11.69], [6.17, 16.07, 14.74], [4.42, 0.25, 15.33], [4.41, 16.71, 16.68], [6.28, 14.42, 16.85], [6.16, 18.26, 18.33], [4.4, 15.03, 18.75], [5.42, 13.42, 30.99], [3.39, 15.79, 30.99], [0.91, 16.98, 30.76], [0.91, 14.6, 30.76], [6.02, 15.79, 29.99], [2.78, 13.42, 29.99], [1.78, 15.79, 28.59], [0.04, 13.42, 28.59], [4.4, 14.6, 28.69], [4.4, 16.98, 28.69], [2.67, 13.42, 27.48], [6.14, 15.79, 27.49], [5.28, 13.42, 26.28], [3.52, 15.79, 26.28], [0.91, 16.98, 26.28], [0.91, 14.6, 26.28], [6.13, 15.79, 25.12], [2.65, 13.4, 25.04], [1.74, 15.77, 23.93], [0.03, 13.39, 23.86], [4.4, 14.6, 23.92], [4.4, 16.98, 23.92], [2.76, 13.43, 22.58], [6.11, 15.76, 22.75], [5.4, 13.39, 21.32], [3.45, 15.8, 21.52], [0.86, 16.99, 21.69], [0.9, 14.62, 21.56], [6.04, 15.91, 20.42], [2.71, 13.54, 20.12], [5.42, 18.17, 30.99], [3.39, 1.55, 30.99], [0.91, 2.73, 30.76], [0.91, 0.36, 30.76], [6.02, 1.55, 29.99], [2.78, 18.17, 29.99], [1.78, 1.55, 28.59], [0.04, 18.17, 28.59], [4.4, 0.36, 28.69], [4.4, 2.73, 28.69], [2.67, 18.17, 27.48], [6.14, 1.55, 27.49], [5.28, 18.17, 26.28], [3.52, 1.55, 26.28], [0.91, 2.73, 26.28], [0.91, 0.36, 26.28], [6.15, 1.55, 25.06], [2.67, 18.17, 25.14], [1.76, 1.56, 23.9], [6.98, 18.17, 23.88], [4.39, 0.37, 23.88], [4.4, 2.74, 23.9], [2.64, 18.16, 22.79], [6.06, 1.57, 22.6], [5.3, 18.19, 21.36], [3.38, 1.53, 21.41], [0.9, 2.72, 21.51], [0.87, 0.35, 21.65], [6.1, 1.39, 20.13], [2.67, 18.15, 20.53], [5.42, 3.92, 30.99], [3.39, 6.3, 30.99], [0.91, 7.48, 30.76], [0.91, 5.11, 30.76], [6.02, 6.3, 29.99], [2.78, 3.92, 29.99], [1.78, 6.3, 28.59], [0.04, 3.92, 28.59], [4.4, 5.11, 28.69], [4.4, 7.48, 28.69], [2.67, 3.92, 27.48], [6.14, 6.3, 27.49], [5.28, 3.92, 26.28], [3.52, 6.3, 26.28], [0.91, 7.48, 26.28], [0.91, 5.11, 26.28], [6.14, 6.28, 25.11], [2.65, 3.93, 25.08], [1.81, 6.29, 23.87], [0.01, 3.92, 23.86], [4.4, 5.1, 23.87], [4.41, 7.48, 23.91], [2.7, 3.88, 22.67], [6.12, 6.32, 22.74], [5.39, 3.9, 21.34], [3.48, 6.25, 21.34], [0.91, 7.46, 21.63], [0.94, 5.11, 21.66], [6.13, 6.18, 20.45], [2.7, 4.04, 20.29], [5.42, 8.67, 30.99], [3.39, 11.04, 30.99], [0.91, 12.23, 30.76], [0.91, 9.86, 30.76], [6.02, 11.04, 29.99], [2.78, 8.67, 29.99], [1.78, 11.05, 28.59], [0.04, 8.67, 28.59], [4.4, 9.86, 28.69], [4.4, 12.23, 28.69], [2.67, 8.67, 27.48], [6.14, 11.04, 27.49], [5.28, 8.67, 26.28], [3.52, 11.04, 26.28], [0.91, 12.23, 26.28], [0.91, 9.86, 26.28], [6.16, 11.05, 25.09], [2.67, 8.68, 25.1], [1.87, 11.05, 23.78], [0.08, 8.69, 23.92], [4.43, 9.86, 23.9], [4.43, 12.23, 23.84], [2.72, 8.67, 22.71], [6.15, 11.02, 22.7], [5.36, 8.69, 21.49], [3.39, 11.09, 21.1], [0.95, 12.25, 21.6], [0.92, 9.85, 21.55], [6.15, 11.11, 20.37], [2.72, 8.58, 20.39]], "largest_force_eV_per_A": 0.054}, "notes_on_the_results": {"warnings": ["MoTe₂ has few states at its Fermi level, which its faces, strain or doping can therefore move, and it's calculated without spin–orbit coupling. On this k-mesh its slab shows a gap of 0.10 eV, within which that level is unsure, and the standard errors allow half of it."]}, "run_times": ["structure search with the learned potential PET-MAD and D3 (192 atoms): 461 s on 16 vCPUs (AMD EPYC).", "r²SCAN+rVV10 relaxation of a slab in our DFT code, 7 runs (72 to 192 atoms): 155 to 3,296 s each on 16 vCPUs (Intel Xeon).", "r²SCAN+rVV10 single point of a slab in our DFT code, 3 runs (192 atoms): 403 to 736 s each on 60 vCPUs (Intel Xeon).", "r²SCAN+rVV10 single point of a slab in our DFT code, 4 runs (72 to 120 atoms): 123 to 409 s each on 16 vCPUs (Intel Xeon)."]}